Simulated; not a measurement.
{"formula": "SrSn(PO4)2", "space_group": "C2/c", "property": "elastic stiffness", "method": {"name": "r²SCAN, from the stresses under strains of about 1% with the atoms relaxed, at 0 K", "program": "dft", "known_error": "In our tests of r²SCAN on semiconductors and insulators without moments, the bulk modulus was typically 6% from the measured one (167 crystals), and the shear modulus 4%, mostly too high (57)."}, "notes": ["The constants are the independent ones, in Voigt's notation, with x along a and y in the plane of a and b.", "The first three moduli are a polycrystal's, as Hill's means of Reuss's and Voigt's bounds, and they give the sound speeds and the Debye temperature. The hydrostatic bulk modulus is a single crystal's, in the limit of zero pressure. The minimum conductivity is Cahill's estimate of what vibrations alone would carry in the same solid fully disordered, at high temperature, and isn't the crystal's.", "An elastically stable crystal can still have unstable vibrations.", "The values leave out spin–orbit coupling.", "The remaining notes are on the crystal's structure and ground state.", "The gap in r²SCAN is typically 20 to 30% too narrow, by our tests."], "values": {"bulk_modulus_GPa": 74.5, "shear_modulus_GPa": 46.1, "young_modulus_GPa": 115, "poisson_ratio": 0.24, "elastically_stable": true, "elastic_constants_GPa": {"C11": 97.0, "C12": 52.9, "C13": 31.6, "C22": 205, "C23": 66.1, "C33": 134, "C44": 57.9, "C55": 38.9, "C66": 49.3, "C15": 15.1, "C25": 7.2, "C35": 6.4, "C46": 12.7}, "density_g_per_cm3": 4.1, "hydrostatic_bulk_modulus_GPa": 67.0, "bulk_modulus_bounds_GPa": [67.0, 82.0], "shear_modulus_bounds_GPa": [43.9, 48.3], "universal_anisotropy_index": 0.73, "bulk_over_shear_modulus": 1.62, "young_moduli_along_x_y_z_GPa": [77.3, 157, 110], "linear_compressibilities_along_x_y_z_per_TPa": [8.73, 1.15, 5.04], "longitudinal_sound_speed_km_per_s": 5.76, "transverse_sound_speed_km_per_s": 3.35, "mean_sound_speed_km_per_s": 3.72, "debye_temperature_K": 466, "minimum_lattice_thermal_conductivity_W_per_m_K": 1.2}, "measured": ["Measured: density 4.146 g/cm³ (single crystal, 298 K, X-ray density, single-crystal X-ray diffraction)."], "structure": {"cell": {"a": 16.746, "b": 5.24, "c": 8.133, "beta": 115.98}, "sites": [["Sr", "4e", 0, 0.6796, 0.25], ["Sn", "4c", 0.25, 0.25, 0], ["P", "8f", 0.1416, 0.2383, 0.258], ["O", "8f", 0.0513, 0.2801, 0.1012], ["O", "8f", 0.1416, 0.0197, 0.8544], ["O", "8f", 0.1584, 0.459, 0.3983], ["O", "8f", 0.2209, 0.2297, 0.2127]], "relaxed_in": "r²SCAN", "starting_structure": "a measured one from the Crystallography Open Database"}, "ground_state": {"method": "r²SCAN", "program": "dft", "energy_above_hull_meV_per_atom": 0, "magnetic_order": "none"}, "run_times": {"this_property": ["r²SCAN relaxation in a fixed cell for the elastic constants, 9 runs (24 atoms, 72 k-points): from 8 s (2 steps) to 28 s (6 steps) on 16 vCPUs (AMD EPYC), summing to 3.2 min."]}}